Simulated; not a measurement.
{"formula": "SrCaAs2O7", "space_group": "P-1", "property": "Seebeck coefficient against doping and temperature", "of": {"carriers": "electrons"}, "method": {"name": "Boltzmann equation at a constant relaxation time, on r²SCAN's bands with spin–orbit coupling", "program": "The DFT code and BoltzTraP2 26.3.1", "known_error": "In our only tests with gaps over 1 eV in r²SCAN, on three oxides and TiCoSb, whose gaps reach 2.2 eV, it fell short of all 14 measured coefficients, typically by a third."}, "notes": ["BoltzTraP2 interpolated the bands from 198 k-points that symmetry leaves distinct, and misses further points near the edges by about 1 meV.", "Each mass is that of one parabolic band with as many electrons and the same conductivity or Seebeck coefficient.", "The values without an axis are for grains of all orientations side by side. In so low a symmetry the axes are the conductivity's principal ones, which are found anew at each doping and temperature.", "While one sign of carrier conducts, the coefficient depends on how the relaxation time changes with energy, and not on its length. The second set of values has scattering in proportion to the density of states, which in doped crystals missed measurements by more, nearly always falling short, and sometimes had the wrong sign.", "The highest power factor is sought among the dopings of 10¹⁷ to 10²¹ per cm³ that give the coefficient the carriers' own sign, and leave the Fermi level within 0.5 eV of the gap.", "Doping only moves the Fermi level in the static crystal's bands, which is crude at 10²¹ per cm³. Phonon drag and polarons are left out, and whether the crystal can be so doped or so heated isn't calculated.", "The remaining notes are on the crystal's structure and ground state.", "The gap in r²SCAN is typically 20 to 30% too narrow, by our tests."], "caution": "Some of these results are doubtful; see the notes after them.", "structure": {"cell": {"a": 5.889, "b": 7.173, "c": 7.551, "alpha": 101.58, "beta": 90.12, "gamma": 98.6}, "sites": [["Sr", "2i", 0.1839, 0.2727, 0.4383], ["Ca", "2i", 0.186, 0.1734, 0.9], ["As", "2i", 0.2939, 0.6725, 0.8793], ["As", "2i", 0.3156, 0.7773, 0.3204], ["O", "2i", 0.0965, 0.82, 0.8732], ["O", "2i", 0.1081, 0.9141, 0.3217], ["O", "2i", 0.212, 0.4489, 0.7672], ["O", "2i", 0.2567, 0.6302, 0.4643], ["O", "2i", 0.292, 0.6241, 0.1018], ["O", "2i", 0.4147, 0.1096, 0.6584], ["O", "2i", 0.4385, 0.2263, 0.1494]], "relaxed_in": "r²SCAN", "starting_structure": "a guess, made by putting other elements into another crystal's structure, and relaxing or resizing it with learned potentials"}, "values": {"net_doping_per_cm3": [1e+18, 1e+19, 1e+20, 1e+21], "seebeck_coefficient_microvolt_per_K": {"300 K": [-402, -211, -68, null], "600 K": [-492, -297, -124, null], "900 K": [-547, -350, -166, null]}, "seebeck_coefficient_with_scattering_by_density_of_states_microvolt_per_K": {"300 K": [-351, -167, -41, null], "600 K": [-441, -247, -83, null], "900 K": [-493, -296, -118, null]}, "seebeck_coefficient_by_axis_microvolt_per_K": {"best conducting": {"300 K": [-402, -211, -68, null], "600 K": [-493, -297, -124, null], "900 K": [-547, -350, -167, null]}, "second": {"300 K": [-402, -211, -68, null], "600 K": [-493, -297, -124, null], "900 K": [-547, -351, -167, null]}, "third": {"300 K": [-401, -211, -67, null], "600 K": [-492, -296, -123, null], "900 K": [-545, -349, -165, null]}}, "conductivity_over_relaxation_time_1e18_per_ohm_m_s": {"300 K": [0.056, 0.56, 5.2, null], "600 K": [0.054, 0.53, 5.1, null], "900 K": [0.051, 0.51, 4.9, null]}, "conductivity_over_relaxation_time_by_axis_1e18_per_ohm_m_s": {"best conducting": {"300 K": [0.06, 0.59, 5.6, null], "600 K": [0.057, 0.57, 5.4, null], "900 K": [0.055, 0.55, 5.2, null]}, "second": {"300 K": [0.058, 0.57, 5.4, null], "600 K": [0.055, 0.55, 5.2, null], "900 K": [0.053, 0.53, 5.1, null]}, "third": {"300 K": [0.051, 0.5, 4.7, null], "600 K": [0.048, 0.48, 4.5, null], "900 K": [0.046, 0.46, 4.4, null]}}, "fermi_level_above_the_conduction_band_bottom_eV": {"300 K": [-0.06, 0.01, 0.15, null], "600 K": [-0.17, -0.04, 0.13, null], "900 K": [-0.3, -0.12, 0.11, null]}, "conductivity_mass_in_electron_masses": {"300 K": [0.5, 0.51, 0.54, null], "600 K": [0.53, 0.53, 0.56, null], "900 K": [0.55, 0.55, 0.58, null]}, "seebeck_mass_in_electron_masses": {"300 K": [0.49, 0.49, 0.5, null], "600 K": [0.5, 0.5, 0.51, null], "900 K": [0.5, 0.5, 0.51, null]}, "highest_power_factor_over_relaxation_time_1e10_W_per_m_K2_s": {"300 K": 2.9, "600 K": 7.8, "900 K": 14}, "doping_at_that_power_factor_per_cm3": {"300 K": 3e+19, "600 K": 8e+19, "900 K": 1e+20}, "seebeck_coefficient_at_that_power_factor_microvolt_per_K": {"300 K": -131, "600 K": -136, "900 K": -140}, "gap_of_these_bands_eV": 4.49}, "ground_state": {"method": "r²SCAN", "program": "dft", "energy_above_hull_meV_per_atom": 0, "magnetic_order": "none"}, "notes_on_the_results": {"notes": ["The bands have a gap of 4.49 eV, against a gap of 4.49 eV without spin–orbit coupling.", "Within 0.3 eV of their bottom, the conduction bands have minima at Γ (one valley).", "A null Seebeck coefficient at one doping is where the Fermi level would lie over 0.5 eV beyond the gap, which wasn't calculated."]}, "run_times": {"this_property": ["r²SCAN+SOC single point with band energies, 3 runs (22 atoms, 36 k-points): from 68 s (bands at 74 k-points) to 1.9 min (bands at 111 k-points) on 16 vCPUs (Intel Xeon), summing to 4.2 min.", "BoltzTraP2, band interpolation and Boltzmann transport (22 atoms, 18 bands, 198 irreducible k-points): 11 s on 4 vCPUs (Intel Xeon).", "BoltzTraP2, band interpolation and search for valleys (22 atoms, 18 bands, 198 irreducible k-points): 4 s on 4 vCPUs (Intel Xeon).", "Together these used 68 vCPU-minutes."]}}